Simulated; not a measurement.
{"formula": "MgZrPt2Zn2", "space_group": "P-3m1", "property": "optical response and colour of a metal", "method": {"name": "r²SCAN", "program": "dft", "known_error": "In our tests on 21 metals, its reflectance near 633 nm missed the measured one by 4 percentage points in the median, but by 19 to 28 in copper, TiN and AuAl₂, and in an earlier test by 38 in VN."}, "notes": ["The spectrum is that of independent particles, without local fields or spin–orbit coupling. The free electrons' damping isn't calculated, but taken as 0.1 eV. The transitions between bands are smeared by 0.1 eV, and their lifetimes, which would smooth peaks and dips, are left out.", "A reflectance is a flat surface's at normal incidence, and the colour is that of its mirror reflection in daylight. They and ε are means over polarisations. The film is free-standing and has that mean ε, and the sunlight is AM1.5G. The sphere is far smaller than the wavelength, and a value for a range is a mean over photon energy.", "The lowest plasmon is taken as the first energy at which ε₁ rises through zero with an ε₂ under 2, or under 5 if that zero is sharp. The strongest peak of energy loss can lie far higher. Over 8 eV ε₁ often grazes zero, so the plasmon can be many eV wide, and another zero could have counted. Its energy hasn't been tested against measurement."], "values": {"unscreened_plasma_energy_of_free_electrons_eV": 5.65, "least_unscreened_plasma_energy_over_polarisations_eV": 4.89, "polarisation_of_plasmon_and_onset": "across c", "lowest_plasmon_eV": 14.46, "interband_onset_eV": null, "reflectance_percent": {"450 nm": 52, "550 nm": 54, "633 nm": 60, "650 nm": 61}, "permittivity_at_633_nm": {"ε1": -4.6, "ε2": 17}, "interband_ε2": {"0.5 eV": 78, "0.75 eV": 41, "1 eV": 24, "1.25 eV": 21, "1.5 eV": 18, "2 eV": 17, "3 eV": 13, "5 eV": 9.5}, "plasmonic_quality_−ε1/ε2_at_633_nm": 0.26, "colour_CIELAB": {"L*": 79, "a*": 4, "b*": 3, "C*": 5}, "sunlight_absorbed_by_an_opaque_piece_percent": 35, "daylight_through_a_10_nm_film_percent": 27, "width_of_hyperbolic_range_eV": 0.0, "absorption_of_a_small_sphere_in_water_um2_per_um3": {"400 to 700 nm": 18, "700 to 1350 nm": 5.2}, "mean_interband_ε2_from_800_to_2500_nm": 33}, "structure": {"cell": {"a": 4.354, "c": 6.069}, "sites": [["Mg", "1a", 0, 0, 0], ["Zr", "1b", 0, 0, 0.5], ["Pt", "2d", "1/3", "2/3", 0.2511], ["Zn", "2d", "1/3", "2/3", 0.7795]], "relaxed_in": "r²SCAN", "starting_structure": "a calculated one from the Alexandria database"}, "ground_state": {"method": "r²SCAN", "program": "dft", "energy_above_hull_meV_per_atom": 78, "magnetic_order": "none"}, "notes_on_the_results": {"notes": ["The free electrons' plasma energy is 5.65 eV (6.0 across c and 4.9 along c). The plasmon is given for light polarised across c, where the crystal conducts best. That polarisation's ε₁ first rises through zero at 3.64 eV, but with an ε₂ of 9.4 that is too damped to count as a plasmon. The lowest zero that is sharp, or has little loss, is the plasmon at 14.46 eV.", "For light polarised across c, the ε₂ of the transitions between bands is already over 1 at 0.3 eV, the lowest energy that is looked at, so no onset is given. A clear window, in which it stays under 1 just above the plasmon, is looked for only where the plasmon lies under 5 eV.", "At 633 nm, by axis, ε is −7.0 + 11i across c and 0.38 + 30i along c.", "The absorption of a small sphere of it in water has no strong, clear peak between 0.5 and 5 eV, but rises to 63 μm² per μm³ by 5 eV. The sphere's plasmon needs ε₁ near −3.5 and a small ε₂.", "From 7.23 eV to 8 eV, the highest that is looked at, ε₁ is negative for one polarisation and positive for another, and that is the widest of several such stretches. But to count as hyperbolic it has to be larger in size than ε₂ in both, and no such range is 0.05 eV wide. Within that stretch it comes nearest at 7.90 eV, where ε is −0.54 + 3.8i across c and 0.62 + 4.3i along c."]}, "run_times": {"this_property": ["r²SCAN single point with independent-particle optics (6 atoms, 700 k-points, 89 bands, k·p interpolation between the k-points): 40 s on 4 vCPUs (AMD EPYC)."]}}